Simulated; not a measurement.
{"formula": "CoAsP", "space_group": "P2_1/c", "property": "Bader charges", "method": {"name": "r²SCAN, with Bader's analysis of the density", "program": "our DFT code", "known_error": "In our tests on over 100 crystals, our DFT code's and VASP's mean charges of an element differed by 0.01 e in the median, and by about 0.3 e at most, in perchlorates, where our DFT code's match a calculation with all the electrons."}, "notes": ["A Bader charge is not an oxidation state: in a salt it's usually smaller, and in an alloy it also counts how the atoms share the space.", "Our own script averages the atoms' charges, and gives any maximum of the density on a bond between two like atoms of a non-metal or metalloid to those atoms."], "values": {"mean_charges_e": {"Co": 0.16, "As": 0.02, "P": -0.18}, "mean_basin_volumes_Å3": {"Co": 10.3, "As": 16.8, "P": 15.2}}, "structure": {"cell": {"a": 5.714, "b": 5.678, "c": 5.745, "beta": 114.64}, "sites": [["Co", "4e", 0.2168, 0.0095, 0.2097], ["As", "4e", 0.3431, 0.6274, 0.1382], ["P", "4e", 0.154, 0.1338, 0.8264]], "relaxed_in": "r²SCAN", "starting_structure": "a calculated one from the Alexandria database"}, "ground_state": {"method": "r²SCAN", "program": "our DFT code", "energy_above_hull_meV_per_atom": 0, "magnetic_order": "none"}, "notes_on_the_results": {"notes": ["The remaining notes are on the crystal's structure and ground state.", "At its size, the gap in r²SCAN is typically 20 to 40% too narrow, by our tests, and can be under half the real one."]}, "run_times": {"this_property": ["Our DFT code, r²SCAN single point with Bader charges (12 atoms, 252 k-points): 66 s on 4 vCPUs (AMD EPYC)."]}}